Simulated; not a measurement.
{"formula": "Ca2Ti7O16", "space_group": "R-3", "property": "barrier to an ion's migration", "of": {"ion": "Ca", "charge": 2, "mechanism": "vacancy", "path": "the easiest"}, "method": {"name": "HSE06 in a supercell, on paths from nudged elastic bands in the learned potential PET-MAD", "program": "The DFT code, with UPET 0.3.1 and ASE 3.30 for the paths", "known_error": "In our tests on 21 barriers of charged defects in insulators, nearly all of them vacancies, HSE06 missed the measured one by 0.16 eV on average and was too low in 17, where r²SCAN missed by 0.13 eV."}, "notes": ["The barrier is the least energy, above the lowest form of one isolated vacancy, at which the hops that were found join into an endless path. The energy to make the vacancy, its binding to other defects, and zero-point motion are left out.", "The supercell has 100 atoms and repeats every 10.8 Å, with the crystal's lattice held. The vacancy is made by removing Ca²⁺, against a uniform background charge, so no polaron goes with it. The lattice is r²SCAN's, and HSE06's own could give another barrier. The potential has no notion of charge, so its own energies may be those of another charge.", "The potential's own figures and the size corrections come from structures that the learned potential PET-MAD relaxed and DFT didn't. The potential was trained on r²SCAN, and has no notion of charge.", "Each energy has its own size correction, for the strain between the defect and its periodic copies, which the potential finds in a cell of 200 atoms. By a sum over point charges, the charge's interaction with its copies makes the barrier too high by about 0.6 eV divided by the static permittivity, which wasn't calculated.", "HSE06 samples the supercell's whole zone with one special k-point.", "The search follows a limited number of forms and hops, and can miss a lower path.", "Fixed settings of the search for hops, unless a run says otherwise: BFGS relaxes the defect's forms to 0.015 eV/Å or for 150 steps, whichever comes first. Each hop is first relaxed halfway along, in up to 5 of the roomiest ways past the atoms in between. Only hops that may bear on a barrier, and a few more, get a band, by one of those ways. Another way gets one only if its middle lies below that band's top, so a lower way can be missed. A band starts with 5 to 9 images between its ends, and has springs of 1 eV/Å² and the improved tangent. FIRE moves it to 0.3 eV/Å or for 25 steps, and then, with its top image climbing and looser limits for the others, to 0.04 eV/Å or for 80 steps. A band that passes a resting place is split there. A top image that hasn't settled is then moved on its own, by BFGS. A hop is given up if its ends relax to other places, if over 0.12 eV/Å is left on its top image, or if an atom jumps over 2.2 Å between images. In a larger cell BFGS relaxes each form and saddle to 0.01 eV/Å or for 110 steps, with a saddle kept from moving along its unstable mode, or along its band if none is found. It counts as lost there if its fastest atom's distance to one of its 4 nearest neighbours changes by over 0.3 Å. Any band still running 120 minutes into the search is stopped, and so is any relaxation at 180 minutes.", "Fixed settings of the denser bands in PET-MAD: up to 12 hops that still have no saddle, and may decide the easiest path or the barrier that was asked for, get such bands from two starts, and keep the lower. Those have 7 to 35 images between their ends, whatever number the run has set, and springs of 5 eV/Å². FIRE moves them whole for up to 250 steps, and only then do their top images climb, by BFGS. They are given up 220 minutes into the search, and in this potential the search's other two limits on time are 180 minutes longer than usual.", "Fixed settings of DFT's correction of a hop: it takes up to 10 quasi-Newton steps, which start from the potential's force constants and move no atom over 0.2 Å. They end once the next is predicted to change the energy by under 0.02 eV, or 0.06 after the last that is allowed, and that change is added. A saddle whose first forces reach 0.15 eV/Å (rms) is also tested by a step off it, if any step is left. HSE06 takes its own such steps after the semilocal functional's, from that one's geometry and force constants wherever it has settled the cell.", "The remaining notes are on the crystal's structure and ground state.", "The gap in r²SCAN is typically 20 to 30% too narrow, by our tests."], "structure": {"cell": {"a": 6.033, "c": 24.752}, "sites": [["Ca", "6c", 0, 0, 0.3327], ["Ti", "3a", 0, 0, 0], ["Ti", "18f", 0.0006, 0.3767, 0.1157], ["O", "6c", 0, 0, 0.2341], ["O", "6c", 0, 0, 0.428], ["O", "18f", 0.0087, 0.7285, 0.9573], ["O", "18f", 0.0186, 0.7327, 0.1367]], "relaxed_in": "r²SCAN", "starting_structure": "a guess, made by putting other elements into another crystal's structure, and relaxing or resizing it with learned potentials"}, "values": {"barrier_eV": 1.18, "path_crosses_the_crystal": "in the ab plane", "hops_calculated_in_DFT": [{"between": "two Ca sites", "length_Å": 3.48, "direction": "along ⟨1 −1 0⟩", "saddle_above_the_lowest_form_eV": 1.18}], "neighbours_of_the_moving_ion": {"at_the_limiting_saddle": "3 O at 2.17 to 2.34 Å, 3 more O at 2.54 to 2.61 Å and 4 Ti at 2.90 to 3.36 Å", "nearest_other_atom_there": "O at 3.08 Å", "nearest_O_there_had_they_not_moved": "1.78 to 2.39 Å", "nearest_O_when_it_is_on_its_lattice_site": "8 at 2.36 to 2.48 Å"}, "size_correction_in_the_barrier_eV": -0.03, "by_the_learned_potential_alone": {"barrier_eV": 1.14, "energies_along_the_limiting_hop_without_size_correction_eV": [0.0, 0.3, 0.83, 1.17, 0.83, 0.3, 0.01], "limiting_hop_bows_by_Å": 0.3}}, "ground_state": {"method": "r²SCAN", "program": "dft", "energy_above_hull_meV_per_atom": 43, "magnetic_order": "none"}, "notes_on_the_results": {"notes": ["For comparison, r²SCAN by the DFT code puts the limiting saddle 1.21 eV above the same form of the vacancy, with the same correction for the cell's size, where HSE06 has 1.18.", "On the vacancy as r²SCAN had relaxed it, HSE06 found forces of 0.16 eV/Å (rms), and took 1 step, which moved atoms by up to 0.02 Å. On the saddle as r²SCAN had relaxed it, HSE06 found forces of 0.17 eV/Å (rms), and took 1 step, which moved atoms by up to 0.07 Å.", "In the supercell the potential has 1.17 eV for the saddle that limits its own easiest path, and on the same structures, with no atom moved, a second potential, PET-OMat, has 1.14 eV."]}, "run_times": {"this_property": ["HSE06 single point, 6 runs: from 13 s (25 atoms, 25 k-points) to 79 s (99 atoms, 1 k-point, charged cell) on 16 vCPUs (AMD EPYC), summing to 5.9 min.", "r²SCAN single point, 5 runs: from 8 s (25 atoms, 25 k-points) to 27 s (99 atoms, 1 k-point, charged cell) on 4 vCPUs (AMD EPYC), summing to 1.8 min.", "The learned potential PET-MAD, relaxations and nudged elastic bands for a vacancy's hops, then single points of the smaller cell in PET-OMat (99 atoms, at least 1 path, minima and saddles relaxed again with 199 atoms): 4.0 min on 16 vCPUs (AMD EPYC).", "The learned potential PET-MAD, finite-difference Hessian to precondition DFT's steps, 2 runs (99 atoms): 90 s to 2.1 min each on 4 vCPUs.", "Together these used 3.0 vCPU-hours."]}}